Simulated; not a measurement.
{"material": "amorphous In₆₂Ge₁₈Sn₁₃Zn₇ oxide", "family": "amorphous oxide semiconductors", "design": {"base": "In", "second": "Sn", "second_percent": 13, "third": "Zn", "third_percent": 7, "fourth": "Ge", "fourth_percent": 18}, "nominal_atomic_percent": {"Ge": 6.87, "In": 23.66, "O": 61.83, "Sn": 4.96, "Zn": 2.67}, "method": "One cell of this glass, which learned potentials quenched from the melt and DFT then relaxed. One cell's values scatter about the glass's. Springs kept the hot anions from pairing. So fast a quench leaves more disorder than a real glass has, and the composition may really crystallise or unmix. VASP then calculated the cells in r²SCAN+rVV10 at one k-point, without spin. A learned potential proposes how the ions follow a strain or a field, and directions in which it slides are pinned. That can leave one cell's modulus a fifth too high. The moduli are Voigt's averages, an upper bound. Neighbours are counted within 1.32 times the cation's usual distance to its three nearest anions, and their means are over the cations. The mean bond length averages each kind of bond's median. The formation energy is from the elements' crystals and molecules, with no correction. The electrons' responses are plain r²SCAN's. The spectrum is of independent electrons on a finer mesh, with the empty bands raised by HSE06's shift. Tauc's line is fitted where α is 30,000 to 200,000 per cm, and no gap is given where it ends well below the cells' lowest transitions. The index is at 633 nm, from ε∞ in a finite field, with that spectrum's dispersion.", "check_against_measurements": {"summary": "Against measurements on dense films and bulk glasses of oxides and oxynitrides, this method's mean error, and its root-mean-square error in a change, were: density 1% low and 5% (45 cases); Young's modulus 18% low and 21% (29 cases); index 1% high and 3% (34 cases); dielectric constant κ 3% low and 37% (76 cases); Tauc gap 13% low and 23% (31 cases, and 1 with no value). Over amorphous materials of all sorts, they were 1% high and 2% for 50 bond lengths, and 1% high and 13% for 53 coordination numbers. No formation energy or thermal conductivity was compared.", "properties": {"density": {"bar": "met", "least_change_taken_as_resolved": "12%"}, "Young's modulus": {"bar": "missed, with an error in a change of 21% (23% among films), against a bar of 11% and 64% for predicting no change", "least_change_taken_as_resolved": "26%"}, "refractive index": {"bar": "missed, with an error in a change of 4.1% among films, against a bar of 3.5% and 19% for predicting no change", "least_change_taken_as_resolved": "7%"}, "dielectric constant κ": {"bar": "missed, with an error in a change of 37% (45% among films), against a bar of 15% and 90% for predicting no change", "least_change_taken_as_resolved": "57%"}, "mean bond length": {"bar": "missed, with an error in a change of 2.7% among films, against a bar of 2% and 22% for predicting no change", "least_change_taken_as_resolved": "4%"}, "mean coordination number": {"bar": "missed, with an error in a change of 13% (15% among films), against a bar of 10% and 69% for predicting no change", "least_change_taken_as_resolved": "17%"}}}, "atoms_in_the_cell": {"Ge": 7, "In": 24, "O": 63, "Sn": 5, "Zn": 3}, "density_g_per_cm3": 6.299, "youngs_modulus_gpa": 108.281, "mean_coordination": 5.308, "mean_bond_length_angstrom": 2.078, "formation_energy_ev_per_atom": -1.756, "bulk_modulus_gpa": 104.993, "shear_modulus_gpa": 40.765, "failures": [], "structure_from_the_learned_potential": {"cubic_cell_side_angstrom": 11.035, "positions_angstrom": {"Ge": [[8.242, 7.414, 9.653], [9.197, 3.376, 4.916], [5.347, 8.514, 4.28], [5.094, 10.659, 6.244], [4.189, 10.866, 0.528], [7.593, 10.341, 8.467], [5.061, 2.842, 0.572]], "In": [[3.856, 7.853, 10.264], [0.624, 1.739, 6.0], [10.724, 9.781, 3.685], [6.048, 5.21, 9.552], [7.596, 0.441, 0.511], [9.175, 5.737, 7.208], [1.229, 10.291, 0.68], [5.539, 2.368, 4.278], [5.683, 1.794, 8.351], [8.816, 3.413, 9.546], [9.524, 8.863, 6.52], [7.991, 0.628, 5.292], [3.463, 4.099, 5.739], [2.319, 5.003, 10.958], [2.594, 10.032, 7.861], [4.642, 7.192, 6.902], [4.864, 5.356, 3.048], [0.543, 4.802, 3.304], [7.84, 3.938, 1.865], [2.233, 7.407, 2.278], [6.284, 7.905, 1.4], [8.425, 6.766, 3.74], [2.49, 2.491, 2.574], [2.389, 1.723, 9.503]], "O": [[7.728, 2.46, 4.27], [8.587, 7.165, 5.76], [1.311, 5.689, 1.55], [0.163, 5.836, 6.62], [4.06, 5.817, 10.116], [7.042, 3.35, 8.458], [6.974, 5.863, 2.386], [4.108, 8.562, 8.356], [9.272, 1.347, 10.215], [3.546, 1.552, 4.066], [2.932, 0.332, 1.717], [6.811, 0.119, 7.073], [5.452, 1.034, 0.904], [0.863, 1.25, 10.921], [6.822, 8.301, 3.396], [1.948, 3.196, 6.845], [2.835, 5.949, 6.734], [7.638, 9.484, 0.823], [5.79, 5.699, 7.565], [4.256, 6.897, 1.811], [8.19, 5.699, 9.095], [9.869, 7.976, 2.831], [5.061, 2.715, 6.519], [1.22, 0.683, 7.938], [10.997, 3.535, 4.901], [4.316, 0.3, 7.686], [5.867, 0.36, 4.806], [1.752, 3.621, 9.545], [9.483, 3.809, 0.437], [4.509, 7.042, 4.729], [2.809, 4.278, 3.708], [3.098, 10.833, 10.157], [5.362, 4.444, 4.8], [9.247, 10.509, 7.9], [6.759, 0.312, 9.622], [6.699, 7.028, 10.602], [6.479, 3.78, 0.033], [0.185, 9.774, 9.974], [9.27, 4.668, 3.422], [10.412, 10.743, 1.69], [9.55, 1.842, 5.984], [4.382, 9.533, 3.253], [8.991, 10.01, 4.838], [3.418, 3.424, 0.962], [0.517, 2.848, 2.239], [5.735, 8.981, 5.982], [1.625, 9.353, 2.756], [1.434, 8.295, 7.839], [10.185, 3.935, 8.107], [3.348, 10.07, 5.754], [1.941, 8.18, 0.118], [1.404, 6.647, 4.091], [0.344, 8.874, 5.535], [4.834, 9.261, 0.455], [4.419, 2.405, 9.894], [5.635, 3.287, 2.332], [9.727, 7.621, 8.281], [1.03, 0.43, 4.392], [8.245, 4.43, 5.945], [8.424, 1.794, 1.802], [1.045, 6.024, 9.485], [9.602, 7.638, 10.794], [7.328, 8.632, 8.643]], "Sn": [[2.839, 10.671, 3.858], [0.319, 7.854, 9.572], [10.304, 1.934, 0.959], [1.382, 7.244, 5.992], [1.022, 4.619, 7.988]], "Zn": [[9.397, 8.915, 1.247], [6.448, 4.175, 6.569], [10.594, 0.343, 9.113]]}}, "structure_relaxed_by_dft": {"cubic_cell_side_angstrom": 11.009, "positions_angstrom": {"Ge": [[8.223, 7.381, 9.64], [9.187, 3.369, 4.899], [5.333, 8.498, 4.265], [5.065, 10.637, 6.222], [4.187, 10.84, 0.516], [7.548, 10.294, 8.454], [5.046, 2.833, 0.581]], "In": [[3.852, 7.814, 10.238], [0.625, 1.745, 5.995], [10.698, 9.782, 3.68], [6.034, 5.176, 9.528], [7.581, 0.444, 0.512], [9.166, 5.727, 7.192], [1.234, 10.284, 0.668], [5.531, 2.365, 4.267], [5.667, 1.782, 8.332], [8.813, 3.412, 9.513], [9.501, 8.846, 6.51], [7.963, 0.63, 5.301], [3.473, 4.097, 5.732], [2.301, 4.989, 10.939], [2.574, 10.0, 7.843], [4.643, 7.172, 6.887], [4.852, 5.346, 3.038], [0.544, 4.808, 3.308], [7.834, 3.943, 1.851], [2.234, 7.404, 2.275], [6.269, 7.896, 1.395], [8.417, 6.75, 3.732], [2.476, 2.49, 2.581], [2.38, 1.72, 9.459]], "O": [[7.711, 2.456, 4.253], [8.565, 7.156, 5.748], [1.297, 5.688, 1.551], [0.166, 5.843, 6.587], [4.052, 5.776, 10.08], [7.038, 3.321, 8.433], [6.961, 5.846, 2.382], [4.093, 8.537, 8.333], [9.235, 1.342, 10.193], [3.538, 1.546, 4.07], [2.93, 0.34, 1.708], [6.772, 0.112, 7.061], [5.448, 1.027, 0.921], [0.867, 1.272, 10.891], [6.818, 8.278, 3.393], [1.961, 3.183, 6.823], [2.825, 5.931, 6.743], [7.63, 9.457, 0.81], [5.767, 5.664, 7.544], [4.247, 6.881, 1.789], [8.175, 5.663, 9.074], [9.864, 7.966, 2.837], [5.054, 2.69, 6.498], [1.199, 0.678, 7.911], [10.989, 3.535, 4.905], [4.273, 0.304, 7.665], [5.85, 0.345, 4.773], [1.78, 3.623, 9.5], [9.485, 3.814, 0.427], [4.474, 7.029, 4.707], [2.808, 4.275, 3.707], [3.073, 10.798, 10.129], [5.366, 4.45, 4.794], [9.201, 10.483, 7.884], [6.714, 0.287, 9.616], [6.679, 6.993, 10.585], [6.478, 3.756, 0.035], [0.155, 9.757, 9.962], [9.267, 4.663, 3.409], [10.389, 10.74, 1.684], [9.526, 1.833, 5.975], [4.37, 9.515, 3.228], [8.967, 9.994, 4.83], [3.395, 3.412, 0.961], [0.504, 2.847, 2.252], [5.721, 8.953, 5.975], [1.617, 9.34, 2.75], [1.415, 8.276, 7.835], [10.194, 3.917, 8.077], [3.327, 10.014, 5.727], [1.936, 8.166, 0.118], [1.416, 6.648, 4.087], [0.349, 8.877, 5.529], [4.831, 9.234, 0.439], [4.412, 2.379, 9.883], [5.61, 3.285, 2.331], [9.695, 7.612, 8.279], [1.022, 0.448, 4.375], [8.236, 4.431, 5.925], [8.4, 1.806, 1.805], [1.043, 6.011, 9.465], [9.583, 7.587, 10.794], [7.281, 8.582, 8.618]], "Sn": [[2.826, 10.65, 3.842], [0.314, 7.835, 9.572], [10.28, 1.935, 0.959], [1.397, 7.25, 5.98], [1.049, 4.628, 7.948]], "Zn": [[9.395, 8.905, 1.243], [6.452, 4.148, 6.548], [10.552, 0.352, 9.084]]}}, "run_times": ["melt and quench on the learned potential PET-MAD-S 1.6 (with VASP's single points, to correct its pressure), 6 runs (100 to 102 atoms): 2,660 to 6,067 s each on 16 vCPUs (AMD EPYC).", "r²SCAN+rVV10 relaxation in VASP, 6 runs (100 to 102 atoms): 1,169 to 5,498 s each on 16 vCPUs (AMD EPYC, Intel Xeon).", "r²SCAN response to a field in VASP, 4 runs (100 to 102 atoms): 1,437 to 4,964 s each on 16 vCPUs (AMD EPYC, Intel Xeon).", "r²SCAN+rVV10 force constants in VASP, 4 runs (100 to 102 atoms): 1,466 to 2,096 s each on 16 vCPUs (AMD EPYC).", "r²SCAN+rVV10 elastic constants in VASP, 6 runs (100 to 102 atoms): 3,298 to 4,229 s each on 16 vCPUs (AMD EPYC).", "HSE06 levels in VASP, 4 runs (100 to 102 atoms): 208 to 499 s each on 16 vCPUs (AMD EPYC, Intel Xeon).", "r²SCAN optical spectrum in VASP, 4 runs (100 to 102 atoms): 1,976 to 3,429 s each on 16 vCPUs (AMD EPYC)."]}